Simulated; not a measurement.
{"formula": "MnPtGa", "space_group": "P6_3/mmc", "property": "relaxed structure and ground state", "method": {"name": "r²SCANh", "program": "dft", "in_general": "The crystal is relaxed with density functional theory in a plane-wave PAW code, using r²SCANh, a hybrid of r²SCAN with a tenth of exact exchange, with spin. DFT starts from a learned potential's guess (PET-MAD or PET-OMat) where that lies near the starting structure, and from the starting structure too where the guess goes far. A few collinear magnetic orders are tried wherever a moment survives, and the relaxation keeps the starting symmetry unless such an order lowers it. All this is at 0 K, for perfectly ordered crystals, without zero-point energy, spin–orbit coupling, a Hubbard U or long-range dispersion forces. Here r²SCAN relaxes each crystal first and searches its magnetic orders. r²SCANh then relaxes it again on a coarser k-mesh, and its energy is corrected to the usual mesh by the change that r²SCAN shows between the two. That leaves an error of about 2 meV per atom in an insulator, and up to 20 in a metal. Where both functionals give a crystal no moments and a gap of over 0.15 eV, and r²SCAN shows that the coarser mesh displaces its structure, that is corrected in the same way.", "caveats": ["In a magnetic alloy or element, r²SCANh has several states of the d orbitals, and one of lower symmetry may lie below this one. In our tests in HSE06 one did in four of eight such metals, by 0.04 to 0.21 eV per atom. Opposed spins can themselves lower the symmetry and reach such a state, so the difference between the two orders may be off by as much."]}, "notes": ["In a magnetic alloy or element, r²SCANh has several states of the d orbitals, and one of lower symmetry may lie below this one. In our tests in HSE06 one did in four of eight such metals, by 0.04 to 0.21 eV per atom. Opposed spins can themselves lower the symmetry and reach such a state, so the difference between the two orders may be off by as much.", "r²SCANh began from r²SCAN's result, and ran on a coarser k-mesh. Its energy is corrected to the usual mesh by the change that r²SCAN shows between the two, which in a metal leaves it uncertain by 5 to 20 meV per atom."], "values": {"volume_Å3_per_atom": 15.27, "density_g_per_cm3": 11.59, "formation_energy_eV_per_atom": -0.736, "band_gap_eV": 0.0, "magnetic_order": "ferromagnetic", "net_spin_moment_μB_per_formula_unit": 4.25, "largest_atomic_spin_moment_μB": 4.23}, "structure": {"cell": {"a": 4.341, "c": 5.612}, "sites": [["Mn", "2a", 0, 0, 0], ["Pt", "2c", "1/3", "2/3", 0.25], ["Ga", "2d", "1/3", "2/3", 0.75]], "relaxed_in": "r²SCANh", "starting_structure": "a measured one from the Crystallography Open Database", "before_relaxation": {"space_group": "P6_3/mmc", "cell": {"a": 4.328, "c": 5.576}, "sites": [["Mn", "2a", 0, 0, 0], ["Pt", "2c", "1/3", "2/3", 0.25], ["Ga", "2d", "1/3", "2/3", 0.75]]}}, "measured": ["Measured at an unlisted temperature: a = 4.328 Å and c = 5.576 Å (Journal of the Less-Common Metals 99, 125, 1984; COD 1523336). The relaxed volume is 1.2% larger."], "notes_on_the_results": {"notes": ["Relaxed MnPtGa: space group P6_3/mmc, 6 atoms in the primitive cell, 15.27 Å³ per atom, 11.59 g/cm³", "Neighbours: Mn has 2 Mn at 2.81 Å, 6 Pt at 2.87 Å and 6 Ga at 2.87 Å. Pt has 5 Ga (3 at 2.51 and 2 at 2.81 Å) and 6 Mn at 2.87 Å. Ga has 5 Pt (3 at 2.51 and 2 at 2.81 Å) and 6 Mn at 2.87 Å. The shortest Pt–Pt distance is 3.76 Å and Ga–Ga 3.76 Å.", "Formation energy: −0.736 eV per atom, from antiferromagnetic δ-Mn (space group Im-3m, not its usual form), fcc Pt (space group Fm-3m, ferromagnetic in the lowest state that our search found in r²SCANh, unlike the real metal) and α-Ga (space group Cmce).", "Magnetism: undecided, since r²SCANh can't rank its best parallel and opposed orders. The results here are for the one that is ferromagnetic, with a net moment of 4.25 μB per formula unit (μ₀M = 1.082 T). The moments within atomic spheres, whose radii are about 0.4 of each atom's shortest bond and so grow with it, are Mn 4.23, Pt 0.13, Ga −0.07 μB. r²SCAN searched the magnetic orders from seven collinear starts, and its best with opposed spins was then relaxed in r²SCANh too. In r²SCANh that lies 19.5 meV per Mn above parallel spins, give or take 60 on these k-meshes, which is too little to rank them. In r²SCAN itself, the best order with opposed spins lies 8.4 meV per Mn above parallel spins.", "r²SCAN had relaxed the crystal to 15.06 Å³ per atom.", "Band gap (r²SCANh): none, so it is a metal."]}, "run_times": {"this_calculation": ["r²SCAN single point, 12 runs (spin-polarised): from 5 s (6 atoms, 448 k-points, light settings) to 18 s (6 atoms, 1,296 k-points) on 4 vCPUs (AMD EPYC), summing to 2.2 min.", "r²SCAN single point, 5 runs (spin-polarised): from 10 s (12 atoms, 480 k-points) to 1.9 min (24 atoms, 324 k-points) on 16 vCPUs, summing to 3.0 min.", "r²SCAN relaxation, 5 runs (spin-polarised): from 7 s (6 atoms, 1,296 k-points, 5 steps) to 44 s (24 atoms, 112 k-points, 5 steps) on 16 vCPUs, summing to 1.8 min.", "r²SCANh single point, 4 runs (spin-polarised): from 15 s (6 atoms, 48 k-points) to 7.2 min (24 atoms, 12 k-points) on 16 vCPUs (AMD EPYC), summing to 13 min.", "r²SCANh relaxation, 2 runs (spin-polarised, 4 steps): 79 s (6 atoms, 48 k-points) and 8.7 min (24 atoms, 12 k-points) on 16 vCPUs.", "Together these used 7.5 vCPU-hours."]}}